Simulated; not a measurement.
{"material": "Ru(0001) on GeO₂(0001) (quartz structure)", "family": "metal films on oxides and halides", "design": {"metal": "Ru(0001)", "substrate": "GeO2(0001)"}, "interface": "Ru(0001) on GeO₂(0001) (quartz structure)", "metal_structure": "hcp", "model": "A clean film on a clean face, at 0 K. It is strained to a common cell with at least six of its atoms to a layer, and never to a smaller one or a multiple of that, even where the two lattices match, so it usually meets the face at many different sites. The work of adhesion is the work to part them, or twice the metal's surface energy if that is less. The contact angle follows from it by the Young–Dupré equation.", "method": "r²SCAN+rVV10 with PAW at 450 eV, in the DFT code. The learned potential PET-MAD searched for the face's reconstruction and the film's placing, and DFT relaxed the lowest that it found, with the ceramic's lower half held and the film's outer layers rigid. There is no dipole correction. Each material's crystal and surface energy, and an insulator's band edges, were calculated once beforehand, and aren't among this design's timed runs.", "check_against_measurements": {"summary": "The work of adhesion was compared with published wetting, mostly read at second hand (Harding 1970, Ogino 1973, Li 1992, Gladkikh 2015, and others). Nearly all is of liquid drops, whose works were divided by 0.78, the median ratio of the liquids' measured tensions to the calculated surface energies. On 46 pairs, changes were 0.73 J/m² off, against 0.84 for predicting none, but changes of substrate alone were no better than predicting none, and Fe, Co and Ni on silica came out about 1 J/m² too low. So the least change is supported only for a change of metal. A single contact angle, fitted to all pairs, does better, at 0.60. Pairs that reacted in the laboratory were left out, though some are allowed here, such as Ti on MgO. The angle was not scored, and the height and the barrier are unchecked. Three pairs that were found later, on Y₂O₃ and BaTiO₃, were missed by 0.4 to 0.6 J/m², and leave those figures nearly as they are. Only 16 of the listed crystals were compared, so the rest are unchecked, as are films of Sb, Bi and compounds.", "properties": {"work of adhesion": {"bar": "missed, with an error in a change of 0.73 J/m² where at most 0.45 was allowed, and 73% of signs right where 80% were needed", "least_change_taken_as_resolved": "0.8 J/m²"}}, "failed": {"a work of adhesion's change between two substrates": "an error in a change of 0.68 J/m², against a bar of 0.45 and 0.60 for predicting no change"}}, "work_of_adhesion_J_per_m2": 1.55, "work_to_part_J_per_m2": 1.55, "work_to_part_before_sides_relax_J_per_m2": 3.95, "work_to_part_by_PET_MAD_J_per_m2": 0.09, "contact_angle_degrees": 121, "metal_surface_energy_J_per_m2": 3.24, "ceramic_surface_energy_mean_of_both_faces_J_per_m2": 1.03, "first_layer_above_highest_ceramic_atom_angstrom": 1.84, "first_layer_to_nearest_ceramic_atom": {"Ru–O": {"least_angstrom": 1.88, "mean_angstrom": 2.53}, "Ru–Ge": {"least_angstrom": 2.34, "mean_angstrom": 3.03}}, "in_the_top_angstrom_of_a_cell_of_the_bare_face": "3 O and 2 Ge", "area_angstrom2": 84.0, "film_principal_strains": [0.0132, 0.0132], "angle_as_laid_between_film_shortest_in_plane_bond_and_face_shortest_repeat_degrees": 13.9, "k_mesh": [3, 3, 1], "electron_barrier_with_HSE06_edges_eV": 1.75, "ceramic_HSE06_gap_on_its_mesh_eV": 5.49, "barrier_range_over_the_middle_atoms_eV": 0.38, "barrier_definition": "The bulk's HSE06 conduction edge, lined up on the electrostatic potential at the slab's middle atoms, less the slab's r²SCAN+rVV10 Fermi level. The range is the span of those atoms' line-ups. That span is between single sites of a thin, relaxed slab, and isn't the mean's error. In 173 test designs the innermost atoms alone moved the mean by at most about 0.25 eV.", "bulk_HSE06_and_r2SCAN_edges_seconds_on_16_CPUs": 22, "structure_relaxed_by_PET_MAD": {"cell_angstrom": [[-4.924, 8.528, 0.0], [-9.848, 0.0, 0.0], [0.0, 0.0, 34.685]], "elements": ["O", "O", "O", "O", "Ge", "Ge", "Ge", "Ge", "O", "O", "O", "O", "O", "O", "O", "O", "Ge", "Ge", "Ge", "Ge", "O", "O", "O", "O", "O", "O", "O", "O", "Ge", "Ge", "Ge", "Ge", "O", "O", "O", "O", "O", "O", "O", "O", "Ge", "Ge", "Ge", "Ge", "O", "O", "O", "O", "O", "O", "O", "O", "Ge", "Ge", "Ge", "Ge", "O", "O", "O", "O", "O", "O", "O", "O", "Ge", "Ge", "Ge", "Ge", "O", "O", "O", "O", "O", "O", "O", "O", "Ge", "Ge", "Ge", "Ge", "O", "O", "O", "O", "O", "O", "O", "O", "Ge", "Ge", "Ge", "Ge", "O", "O", "O", "O", "O", "O", "O", "O", "Ge", "Ge", "Ge", "Ge", "O", "O", "O", "O", "Ru", "Ru", "Ru", "Ru", "Ru", "Ru", "Ru", "Ru", "Ru", "Ru", "Ru", "Ru", "Ru", "Ru", "Ru", "Ru", "Ru", "Ru", "Ru", "Ru", "Ru", "Ru", "Ru", "Ru", "Ru", "Ru", "Ru", "Ru", "Ru", "Ru", "Ru", "Ru", "Ru", "Ru", "Ru", "Ru", "Ru", "Ru", "Ru", "Ru", "Ru", "Ru", "Ru", "Ru", "Ru", "Ru", "Ru", "Ru", "Ru", "Ru", "Ru", "Ru"], "positions_angstrom": [[-6.889, 6.509, 5.597], [-11.812, 6.509, 5.597], [-4.427, 2.244, 5.597], [-9.351, 2.244, 5.597], [-6.109, 7.956, 6.151], [-11.033, 7.956, 6.151], [-3.647, 3.692, 6.151], [-8.571, 3.692, 6.151], [-9.378, 7.963, 5.665], [-14.302, 7.963, 5.665], [-6.916, 3.699, 5.665], [-11.84, 3.699, 5.665], [-2.035, 0.789, 5.5], [-6.959, 0.789, 5.5], [-4.497, 5.053, 5.5], [-9.421, 5.053, 5.5], [-3.617, 0.853, 6.218], [-8.541, 0.853, 6.218], [-6.079, 5.117, 6.218], [-11.003, 5.117, 6.218], [-3.665, 3.722, 7.902], [-8.588, 3.722, 7.902], [-6.127, 7.986, 7.902], [-11.05, 7.986, 7.902], [-3.558, 0.937, 7.98], [-8.482, 0.937, 7.98], [-6.02, 5.201, 7.98], [-10.943, 5.201, 7.98], [-7.49, 8.366, 8.916], [-12.414, 8.366, 8.916], [-5.028, 4.102, 8.916], [-9.952, 4.102, 8.916], [-6.074, 2.77, 9.336], [-10.998, 2.77, 9.336], [-8.536, 7.034, 9.336], [-13.46, 7.034, 9.336], [-1.874, 0.345, 10.434], [-6.797, 0.345, 10.434], [-4.336, 4.609, 10.434], [-9.259, 4.609, 10.434], [-1.106, 1.858, 10.822], [-6.03, 1.858, 10.822], [-3.568, 6.122, 10.822], [-8.492, 6.122, 10.822], [-4.37, 1.641, 11.302], [-9.293, 1.641, 11.302], [-6.831, 5.905, 11.302], [-11.755, 5.905, 11.302], [-1.908, 2.592, 12.193], [-6.832, 2.592, 12.193], [-4.37, 6.856, 12.193], [-9.293, 6.856, 12.193], [-3.562, 2.358, 12.684], [-8.486, 2.358, 12.684], [-6.024, 6.622, 12.684], [-10.948, 6.622, 12.684], [-4.181, 3.879, 13.273], [-9.018, 3.93, 13.237], [-6.574, 8.189, 13.232], [-11.426, 8.19, 13.314], [-3.761, 1.301, 14.094], [-8.653, 1.323, 14.097], [-6.215, 5.592, 14.105], [-11.167, 5.541, 14.067], [-7.664, 8.497, 14.547], [-12.535, 8.563, 14.6], [-5.244, 4.242, 14.596], [-10.129, 4.232, 14.535], [-6.29, 2.951, 15.167], [-10.986, 2.756, 14.93], [-8.538, 7.032, 14.956], [-13.503, 7.15, 14.957], [-1.966, 0.364, 16.084], [-6.944, 0.482, 16.183], [-4.396, 4.669, 16.076], [-9.404, 4.645, 16.092], [-1.273, 1.918, 16.431], [-6.364, 2.057, 16.644], [-3.792, 6.256, 16.417], [-8.703, 6.193, 16.453], [-4.882, 1.847, 17.587], [-9.718, 1.608, 17.478], [-7.356, 5.754, 17.518], [-12.175, 6.02, 17.367], [-2.302, 2.947, 17.412], [-7.325, 2.89, 17.885], [-4.863, 7.165, 17.474], [-9.649, 7.297, 17.444], [-4.899, 1.535, 19.298], [-9.855, 1.524, 19.214], [-7.349, 5.738, 19.255], [-12.259, 5.824, 19.093], [-5.775, 2.68, 20.329], [-10.703, 2.901, 19.873], [-8.196, 7.119, 19.908], [-13.116, 7.144, 19.854], [-5.71, 0.055, 19.715], [-0.81, 0.064, 19.719], [-8.06, 4.38, 20.124], [-3.274, 4.39, 19.59], [-9.77, 7.189, 19.164], [-4.885, 7.17, 19.201], [-7.367, 2.868, 19.624], [-2.431, 2.952, 19.129], [-8.367, 1.538, 20.143], [-3.251, 1.563, 19.805], [-10.633, 5.768, 19.691], [-5.712, 5.767, 19.826], [-14.331, 7.632, 22.88], [-16.223, 9.598, 22.875], [-18.862, 8.95, 22.881], [-21.516, 8.287, 22.868], [-18.099, 11.576, 22.882], [-20.731, 10.933, 22.802], [-23.424, 10.241, 22.815], [-19.998, 13.562, 22.862], [-22.677, 12.914, 22.816], [-25.322, 12.227, 22.852], [-21.914, 15.526, 22.872], [-24.567, 14.867, 22.878], [-17.357, 14.199, 22.885], [-23.036, 8.741, 24.903], [-15.069, 10.698, 24.894], [-17.731, 10.045, 24.919], [-20.39, 9.405, 24.894], [-16.971, 12.667, 24.912], [-19.637, 12.013, 24.897], [-22.276, 11.358, 24.86], [-18.874, 14.634, 24.918], [-21.532, 13.974, 24.895], [-24.171, 13.316, 24.898], [-15.842, 8.072, 24.912], [-18.497, 7.419, 24.917], [-26.068, 15.296, 24.917], [-14.328, 7.641, 27.057], [-16.221, 9.609, 27.057], [-18.873, 8.953, 27.057], [-21.524, 8.297, 27.057], [-18.115, 11.577, 27.057], [-20.766, 10.921, 27.057], [-23.418, 10.265, 27.057], [-20.009, 13.545, 27.057], [-22.66, 12.889, 27.057], [-25.311, 12.233, 27.057], [-21.903, 15.513, 27.057], [-24.554, 14.857, 27.057], [-17.358, 14.201, 27.057], [-23.039, 8.734, 29.185], [-15.085, 10.702, 29.185], [-17.736, 10.046, 29.185], [-20.388, 9.39, 29.185], [-16.979, 12.67, 29.185], [-19.63, 12.014, 29.185], [-22.281, 11.358, 29.185], [-18.873, 14.638, 29.185], [-21.524, 13.982, 29.185], [-24.175, 13.326, 29.185], [-15.843, 8.078, 29.185], [-18.494, 7.422, 29.185], [-26.069, 15.294, 29.185]]}, "structure_relaxed_by_DFT": {"cell_angstrom": [[-4.924, 8.528, 0.0], [-9.848, 0.0, 0.0], [0.0, 0.0, 34.685]], "elements": ["O", "O", "O", "O", "Ge", "Ge", "Ge", "Ge", "O", "O", "O", "O", "O", "O", "O", "O", "Ge", "Ge", "Ge", "Ge", "O", "O", "O", "O", "O", "O", "O", "O", "Ge", "Ge", "Ge", "Ge", "O", "O", "O", "O", "O", "O", "O", "O", "Ge", "Ge", "Ge", "Ge", "O", "O", "O", "O", "O", "O", "O", "O", "Ge", "Ge", "Ge", "Ge", "O", "O", "O", "O", "O", "O", "O", "O", "Ge", "Ge", "Ge", "Ge", "O", "O", "O", "O", "O", "O", "O", "O", "Ge", "Ge", "Ge", "Ge", "O", "O", "O", "O", "O", "O", "O", "O", "Ge", "Ge", "Ge", "Ge", "O", "O", "O", "O", "O", "O", "O", "O", "Ge", "Ge", "Ge", "Ge", "O", "O", "O", "O", "Ru", "Ru", "Ru", "Ru", "Ru", "Ru", "Ru", "Ru", "Ru", "Ru", "Ru", "Ru", "Ru", "Ru", "Ru", "Ru", "Ru", "Ru", "Ru", "Ru", "Ru", "Ru", "Ru", "Ru", "Ru", "Ru", "Ru", "Ru", "Ru", "Ru", "Ru", "Ru", "Ru", "Ru", "Ru", "Ru", "Ru", "Ru", "Ru", "Ru", "Ru", "Ru", "Ru", "Ru", "Ru", "Ru", "Ru", "Ru", "Ru", "Ru", "Ru", "Ru"], "positions_angstrom": [[-6.889, 6.509, 5.597], [-11.812, 6.509, 5.597], [-4.427, 2.244, 5.597], [-9.351, 2.244, 5.597], [-6.109, 7.956, 6.151], [-11.033, 7.956, 6.151], [-3.647, 3.692, 6.151], [-8.571, 3.692, 6.151], [-9.378, 7.963, 5.665], [-14.302, 7.963, 5.665], [-6.916, 3.699, 5.665], [-11.84, 3.699, 5.665], [-2.035, 0.789, 5.5], [-6.959, 0.789, 5.5], [-4.497, 5.053, 5.5], [-9.421, 5.053, 5.5], [-3.617, 0.853, 6.218], [-8.541, 0.853, 6.218], [-6.079, 5.117, 6.218], [-11.003, 5.117, 6.218], [-3.665, 3.722, 7.902], [-8.588, 3.722, 7.902], [-6.127, 7.986, 7.902], [-11.05, 7.986, 7.902], [-3.558, 0.937, 7.98], [-8.482, 0.937, 7.98], [-6.02, 5.201, 7.98], [-10.943, 5.201, 7.98], [-7.49, 8.366, 8.916], [-12.414, 8.366, 8.916], [-5.028, 4.102, 8.916], [-9.952, 4.102, 8.916], [-6.074, 2.77, 9.336], [-10.998, 2.77, 9.336], [-8.536, 7.034, 9.336], [-13.46, 7.034, 9.336], [-1.874, 0.345, 10.434], [-6.797, 0.345, 10.434], [-4.336, 4.609, 10.434], [-9.259, 4.609, 10.434], [-1.106, 1.858, 10.822], [-6.03, 1.858, 10.822], [-3.568, 6.122, 10.822], [-8.492, 6.122, 10.822], [-4.37, 1.641, 11.302], [-9.293, 1.641, 11.302], [-6.831, 5.905, 11.302], [-11.755, 5.905, 11.302], [-1.908, 2.592, 12.193], [-6.832, 2.592, 12.193], [-4.37, 6.856, 12.193], [-9.293, 6.856, 12.193], [-3.562, 2.358, 12.684], [-8.486, 2.358, 12.684], [-6.024, 6.622, 12.684], [-10.948, 6.622, 12.684], [-4.152, 3.889, 13.259], [-9.062, 3.921, 13.199], [-6.595, 8.203, 13.119], [-11.614, 8.152, 13.188], [-3.796, 1.246, 14.036], [-8.728, 1.289, 14.031], [-6.1, 5.614, 14.128], [-11.093, 5.638, 14.114], [-7.664, 8.462, 14.479], [-12.618, 8.536, 14.571], [-5.064, 4.324, 14.691], [-10.092, 4.284, 14.572], [-6.14, 3.065, 15.247], [-11.262, 3.027, 14.879], [-8.405, 6.937, 14.859], [-13.642, 7.271, 15.209], [-1.847, 0.338, 15.916], [-6.721, 0.41, 15.943], [-4.0, 4.704, 16.037], [-9.114, 4.617, 15.99], [-1.298, 1.959, 16.26], [-6.123, 1.917, 16.561], [-3.493, 6.272, 16.608], [-8.184, 6.039, 16.351], [-4.625, 1.373, 17.241], [-9.448, 1.882, 16.605], [-6.677, 5.573, 17.12], [-11.649, 6.213, 17.139], [-2.291, 2.653, 17.505], [-7.246, 2.373, 17.886], [-4.463, 6.712, 18.06], [-8.943, 7.195, 17.462], [-3.728, 2.353, 18.462], [-9.066, 2.179, 18.317], [-5.963, 5.52, 18.787], [-11.231, 6.76, 18.761], [-5.124, 3.566, 18.461], [-9.944, 3.73, 18.518], [-6.806, 7.074, 19.594], [-12.107, 8.219, 19.145], [-3.663, 0.782, 19.593], [-0.142, 0.729, 18.856], [-7.245, 4.517, 19.696], [-2.08, 5.503, 19.78], [-8.349, 7.67, 19.032], [-4.082, 7.949, 19.562], [-6.511, 2.836, 19.658], [-1.194, 3.882, 19.88], [-8.226, 2.127, 19.987], [-2.835, 3.089, 19.901], [-9.716, 6.793, 19.787], [-4.773, 5.448, 20.112], [-14.001, 7.811, 21.996], [-15.893, 9.776, 21.958], [-18.541, 9.158, 21.88], [-21.236, 8.469, 21.934], [-17.819, 11.712, 21.968], [-20.459, 11.061, 21.97], [-23.129, 10.448, 21.964], [-19.68, 13.734, 21.969], [-22.319, 13.081, 21.89], [-24.989, 12.378, 22.072], [-21.576, 15.685, 21.886], [-24.276, 15.03, 21.921], [-17.028, 14.347, 21.943], [-22.707, 8.905, 23.989], [-14.763, 10.832, 24.017], [-17.426, 10.2, 23.965], [-20.054, 9.529, 23.965], [-16.677, 12.838, 24.004], [-19.316, 12.175, 24.002], [-21.974, 11.537, 23.973], [-18.544, 14.792, 24.002], [-21.204, 14.156, 23.96], [-23.824, 13.518, 23.988], [-15.544, 8.231, 23.974], [-18.176, 7.593, 23.934], [-25.751, 15.453, 23.961], [-14.009, 7.8, 26.088], [-15.902, 9.768, 26.088], [-18.554, 9.112, 26.088], [-21.205, 8.456, 26.088], [-17.796, 11.736, 26.088], [-20.447, 11.08, 26.088], [-23.099, 10.424, 26.088], [-19.69, 13.704, 26.088], [-22.341, 13.048, 26.088], [-24.992, 12.392, 26.088], [-21.584, 15.672, 26.088], [-24.235, 15.016, 26.088], [-17.039, 14.36, 26.088], [-22.72, 8.894, 28.216], [-14.766, 10.862, 28.216], [-17.417, 10.206, 28.216], [-20.069, 9.55, 28.216], [-16.66, 12.83, 28.216], [-19.311, 12.174, 28.216], [-21.962, 11.518, 28.216], [-18.554, 14.798, 28.216], [-21.205, 14.142, 28.216], [-23.856, 13.486, 28.216], [-15.524, 8.238, 28.216], [-18.175, 7.582, 28.216], [-25.75, 15.454, 28.216]]}, "notes_on_the_results": {"warnings": ["The ceramic's highest atom, from which the height is taken, is one O that stands 0.22 Å higher than the top of the bare face. It needn't have risen alone."]}, "run_times": ["search of a film's placings with PET-MAD (160 atoms): 129 s on 16 vCPUs (AMD EPYC).", "r²SCAN+rVV10 relaxation of a slab, 7 runs (52 to 160 atoms): 51 to 3,225 s each on 16 vCPUs (AMD EPYC, Intel Xeon).", "r²SCAN+rVV10 levels of a slab (160 atoms): 119 s on 16 vCPUs (AMD EPYC)."]}